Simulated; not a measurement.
{"formula": "Nb3Fe3N", "space_group": "Fd-3m", "property": "vacancy", "of": {"defect": "N vacancy", "charge": 0}, "method": {"name": "r²SCAN supercell, relaxed in a fixed cell", "program": "dft", "known_error": "In 25 pure metals the vacancy's energy was 0.3 eV from the measured one on average and up to 1.1 eV off; no alloy or metallic compound was checked, and of magnetic compounds only two oxides, whose O vacancies were 0.3 and 0.9 eV too high."}, "notes": ["It is in a ferromagnetic supercell of 56 atoms that repeats every 8.1 Å.", "In the compound the chemical potential of N is at most its element's, and wherever it is lower, the vacancy costs less by as much.", "The remaining notes are on the crystal's structure and ground state.", "r²SCAN can give a metal moments that are too large, or that the real one lacks, and can choose the wrong order."], "structure": {"origin_choice": 2, "cell": {"a": 11.442}, "sites": [["Nb", "48f", 0.4348, 0.125, 0.125], ["Fe", "16c", 0, 0, 0], ["Fe", "32e", 0.2048, 0.2048, 0.2048], ["N", "16d", 0.5, 0.5, 0.5]], "relaxed_in": "r²SCAN", "starting_structure": "a calculated one from the Materials Project"}, "values": {"formation_energy_with_its_atom_put_in_its_element_eV": 3.58, "the_same_with_no_atom_moved_eV": 3.67, "element_as": "N₂ molecules", "change_of_net_moment_muB": -0.7}, "ground_state": {"method": "r²SCAN", "program": "dft", "energy_above_hull_meV_per_atom": 0, "magnetic_order": "ferromagnetic"}, "notes_on_the_results": {"notes": ["Relaxing moves the nearest atoms: 6 Nb by 0.01 Å outwards.", "A learned potential (PET-OMat) gave DFT its first guess, and found no other low minimum by pushing the atoms around this vacancy."]}, "run_times": {"this_property": ["The learned potential PET-OMat, relaxations of a supercell with a vacancy (55 atoms, 1 defect position): 32 s on 16 vCPUs (AMD EPYC).", "r²SCAN relaxation in a fixed cell, 2 runs (25 k-points, spin-polarised): 50 s (56 atoms, 4 steps) and 56 s (55 atoms, 5 steps) on 16 vCPUs (Intel Xeon).", "r²SCAN single point, 3 runs (spin-polarised): from 59 s (55 atoms, 25 k-points) to 5.1 min (55 atoms, 196 k-points) on 16 vCPUs, summing to 9.9 min.", "r²SCAN single point (28 atoms, 50 k-points, spin-polarised): 50 s on 4 vCPUs (Intel Xeon).", "Together these used 3.3 vCPU-hours.", "Its runs, timed or not, include those on the perfect crystal, but not any shared ones behind its element's energy."]}}